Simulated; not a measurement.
{"formula": "ScInTeO6", "space_group": "P312", "property": "elastic stiffness", "method": {"name": "r²SCAN, from the stresses under strains of about 1% with the atoms relaxed, at 0 K", "program": "dft", "known_error": "In our tests of r²SCAN on semiconductors and insulators without moments, the bulk modulus was typically 6% from the measured one (167 crystals), and the shear modulus 4%, mostly too high (57)."}, "notes": ["The constants are the independent ones, in Voigt's notation, with x along a and y in the plane of a and b.", "The first three moduli are a polycrystal's, as Hill's means of Reuss's and Voigt's bounds, and they give the sound speeds and the Debye temperature. The hydrostatic bulk modulus is a single crystal's, in the limit of zero pressure. The minimum conductivity is Cahill's estimate of what vibrations alone would carry in the same solid fully disordered, at high temperature, and isn't the crystal's.", "An elastically stable crystal can still have unstable vibrations.", "The values leave out spin–orbit coupling.", "The remaining notes are on the crystal's structure and ground state.", "The gap in r²SCAN is typically 20 to 30% too narrow, by our tests."], "values": {"bulk_modulus_GPa": 165, "shear_modulus_GPa": 80.9, "young_modulus_GPa": 209, "poisson_ratio": 0.29, "elastically_stable": true, "elastic_constants_GPa": {"C11": 310, "C12": 149, "C13": 105, "C33": 199, "C44": 87.4, "C15": -0.1}, "density_g_per_cm3": 5.86, "hydrostatic_bulk_modulus_GPa": 159, "bulk_modulus_bounds_GPa": [159, 171], "shear_modulus_bounds_GPa": [80.0, 81.8], "universal_anisotropy_index": 0.18, "bulk_over_shear_modulus": 2.04, "young_moduli_along_x_y_z_GPa": [220, 220, 151], "linear_compressibilities_along_x_y_z_per_TPa": [1.36, 1.36, 3.59], "longitudinal_sound_speed_km_per_s": 6.82, "transverse_sound_speed_km_per_s": 3.72, "mean_sound_speed_km_per_s": 4.15, "debye_temperature_K": 538, "minimum_lattice_thermal_conductivity_W_per_m_K": 1.5}, "structure": {"cell": {"a": 5.256, "c": 4.543}, "sites": [["Sc", "1a", 0, 0, 0], ["In", "1d", "1/3", "2/3", 0.5], ["Te", "1f", "2/3", "1/3", 0.5], ["O", "6l", 0.3569, 0.031, 0.7371]], "relaxed_in": "r²SCAN", "starting_structure": "a calculated one from the Alexandria database"}, "ground_state": {"method": "r²SCAN", "program": "dft", "energy_above_hull_meV_per_atom": 92, "magnetic_order": "none"}, "run_times": {"this_property": ["r²SCAN relaxation in a fixed cell for the elastic constants, 4 runs (9 atoms, 252 k-points, 5 steps): 11 to 23 s each on 16 vCPUs, summing to 67 s.", "r²SCAN relaxation in a fixed cell for the elastic constants (9 atoms, 252 k-points, 1 step): 15 s on 4 vCPUs (Intel Xeon).", "Together these used 19 vCPU-minutes."]}}